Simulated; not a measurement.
{"formula": "Ca2NiWO6", "space_group": "P2_1/c", "property": "electronic permittivity and Born charges", "method": {"name": "HSE06 perturbation theory, with the ions held, on the structure from r²SCAN+U (U = 2.4 eV on Ni and 3 eV on W), in its magnetic order", "program": "dft", "known_error": "In our tests of HSE06 on 15 magnetic insulators, beside four in which it gave no value or didn't finish, the electronic permittivity was typically 6% from the measured one, and no crystal's mean error was much over 10%, except in two compounds of Eu, whose values were 20 and 51% too high."}, "notes": ["The indices and the reflectance, at normal incidence, hold well below the gap and above the vibrations, and the polarisability is by Clausius and Mossotti's relation. A single permittivity is a mean over directions, and the single index and the reflectance follow from the mean electronic permittivity. The principal indices are listed lowest first, and the birefringence is their spread.", "Tensors have x along a and y in the plane of a and b, and a Born tensor is that of the atom at its site's listed position, with a row for each direction of the field. An element's sites are numbered in the structure's order.", "The structure's stability wasn't tested in HSE06.", "The values leave out spin–orbit coupling.", "The remaining notes are on the crystal's structure and ground state.", "In our tests on oxides of divalent Mn or Ni, the gap in r²SCAN with a U was mostly too narrow, by up to 1.8 eV.", "r²SCAN+U can choose the wrong magnetic order, or give one to a crystal that really has none."], "caution": "Some of these results are doubtful; see the notes after them.", "structure": {"cell": {"a": 5.388, "b": 5.553, "c": 9.351, "beta": 124.8}, "sites": [["Ca", "4e", 0.2348, 0.0535, 0.7476], ["Ni", "2a", 0, 0, 0], ["W", "2d", 0.5, 0, 0.5], ["O", "4e", 0.1682, 0.1942, 0.4559], ["O", "4e", 0.2599, 0.7156, 0.4505], ["O", "4e", 0.3497, 0.0279, 0.2591]], "relaxed_in": "r²SCAN+U (U = 2.4 eV on Ni and 3 eV on W)", "starting_structure": "a measured one from the Crystallography Open Database"}, "values": {"electronic_permittivity": 4.4, "refractive_index": 2.1, "principal_refractive_indices": [2.083, 2.104, 2.104], "birefringence": 0.022, "reflectance_below_the_gap": 0.125, "electronic_polarisability_Å3_per_formula_unit": 14.6, "electronic_permittivity_tensor": [[4.39, 0, 0.04], [0, 4.43, 0], [0.04, 0, 4.38]], "born_charges_e": [{"site": "Ca", "mean": 2.47, "tensor": [[2.5, 0.12, 0.12], [0.18, 2.46, 0.08], [-0.08, 0.21, 2.43]]}, {"site": "Ni", "mean": 2.55, "tensor": [[2.5, 0.18, -0.23], [-0.16, 2.6, 0.02], [0.24, 0.07, 2.55]]}, {"site": "W", "mean": 7.53, "tensor": [[7.55, 0.37, 0.39], [-0.06, 7.53, -0.1], [-0.17, -0.11, 7.51]]}, {"site": "O1", "mean": -2.48, "tensor": [[-3.22, 1.06, -0.32], [1.17, -2.52, 0.26], [-0.28, 0.14, -1.71]]}, {"site": "O2", "mean": -2.52, "tensor": [[-2.45, -1.21, -0.35], [-1.13, -3.39, -0.48], [-0.27, -0.38, -1.74]]}, {"site": "O3", "mean": -2.5, "tensor": [[-1.86, 0, 0.46], [0.11, -1.62, 0.19], [0.58, 0.27, -4.02]]}]}, "ground_state": {"method": "r²SCAN+U", "program": "dft", "energy_above_hull_meV_per_atom": 0, "magnetic_order": "antiferromagnetic"}, "notes_on_the_results": {"notes": ["The field's k-mesh was a little too coarse. So HSE06's response is corrected by half of the change that PBEsol+U shows from that mesh to a converged one, since HSE06's electronic permittivity changed by about that share in our tests. Uncorrected, the mean electronic permittivity is 4.37."]}, "run_times": {"this_property": ["HSE06 single point (40 atoms, 9 k-points, spin-polarised): 61 s on 16 vCPUs (AMD EPYC).", "HSE06 DFPT permittivity and Born charges with their ground state (40 atoms, 9 k-points, spin-polarised): 24 min on 32 vCPUs (AMD EPYC).", "PBEsol+U single point, 2 runs (40 atoms, spin-polarised): 11 s (24 k-points) and 30 s (96 k-points) on 16 vCPUs (AMD EPYC).", "PBEsol+U single point with band energies, 2 runs (40 atoms, 96 k-points, spin-polarised): 58 s (bands at 32 k-points) and 72 s (bands at 73 k-points) on 16 vCPUs (AMD EPYC).", "PBEsol+U DFPT permittivity and Born charges with their ground state, 2 runs (40 atoms, spin-polarised): 2.1 min (9 k-points) and 10 min (24 k-points, 96-point k-mesh for the field's response in a reduced basis) on 16 vCPUs (AMD EPYC).", "Together these used 17 vCPU-hours."]}}